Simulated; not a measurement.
{"formula": "Na3LiNiRuO6", "space_group": "C2", "property": "relaxed structure and formation energy", "method": {"name": "r²SCAN+U (U = 2.4 eV on Ni)", "program": "dft", "known_error": "On oxides and halides with a U in our tests, it missed measured formation enthalpies by 0.03 eV per atom and volumes by 1% on average. Its competing phases and elements may have used any of our builds. Put on one zero, their energies agreed within 0.13 meV per atom in nine of ten, but about one magnetic run in fifty ended in another state."}, "notes": ["A learned potential took the relaxation's first steps, and DFT finished it. No distortion of lower symmetry was looked for, except any that an order of spins or orbitals brings, so the crystal may be unstable against one.", "The hull is built from a list of measured and predicted phases of these elements, in the same method. Most of those were relaxed by a learned potential and then loosely by DFT, which in a few left the potential's cell as it was.", "The energies of the metals with a U, and of O₂, F₂ and Cl₂, each have a shift that is fitted to measured formation enthalpies.", "A label such as Na1 counts that element's sites, in the structure's order.", "Our list of phases has no other structure of this formula, so none was compared.", "Its gap is called direct or indirect in the zone of the magnetic cell, which is twice as large as the crystal's primitive cell and folds its bands.", "The calculation leaves out spin–orbit coupling, which is strong on Ru, and can change or remove the moments, and with them the order and any gap.", "r²SCAN+U can choose the wrong magnetic order, or give one to a crystal that really has none."], "caution": "Some of these results are doubtful; see the notes after them.", "structure": {"cell": {"a": 5.256, "b": 8.861, "c": 5.573, "beta": 109.28}, "sites": [["Na", "2a", 0, 0, 0], ["Na", "2a", 0, 0.3185, 0], ["Na", "2a", 0, 0.6638, 0], ["Li", "2b", 0, 0.1593, 0.5], ["Ni", "2b", 0, 0.8243, 0.5], ["Ru", "2b", 0, 0.4878, 0.5], ["O", "4c", 0.2089, 0.6599, 0.7008], ["O", "4c", 0.2304, 0.3375, 0.7137], ["O", "4c", 0.2553, 0.4809, 0.3074]], "relaxed_in": "r²SCAN+U (U = 2.4 eV on Ni)", "before_relaxation": {"source": "a calculated one from the Open Quantum Materials Database", "space_group": "C2", "cell": {"a": 5.23, "b": 9.062, "c": 5.514, "beta": 108.36}, "sites": [["Na", "2a", 0, 0, 0], ["Na", "2a", 0, 0.3188, 0], ["Na", "2a", 0, 0.6695, 0], ["Li", "2b", 0, 0.1623, 0.5], ["Ni", "2b", 0, 0.8294, 0.5], ["Ru", "2b", 0, 0.4956, 0.5], ["O", "4c", 0.2171, 0.6547, 0.7053], ["O", "4c", 0.2332, 0.3426, 0.7065], ["O", "4c", 0.241, 0.4901, 0.2925]]}}, "values": {"formation_energy_eV_per_atom": -1.611, "energy_above_hull_meV_per_atom": 12, "band_gap_eV": 0.86, "gap_is_direct": false, "least_direct_gap_eV": 0.92, "density_g_per_cm3": 4.5, "volume_Å3_per_atom": 10.21, "magnetic_order": "antiferromagnetic", "kind_of_order_is_decided_in_this_method": true, "net_moment_μB_per_formula_unit": 0.0, "dimensions_of_bonding": 3, "is_polar": true, "nearest_neighbours_Å": {"Ru–O": 1.93, "Ni–O": 1.94, "Li–O": 2.1, "Na–O": 2.27}, "neighbours": {"Na1 and Na3": "6 O at 2.27 to 2.46 Å [NaO₆ octahedron, angles 76 to 105°]", "Na2": "6 O (2 at 2.30, 2 at 2.31 and 2 at 2.33 Å) [NaO₆ octahedron, angles 75 to 106°]", "Li": "6 O (4 at 2.10 and 2 at 2.17 Å) [LiO₆ octahedron, angles 81 to 99°]", "Ni": "6 O (2 at 1.94, 2 at 1.95 and 2 at 2.13 Å) [NiO₆ octahedron, angles 80 to 95°]", "Ru": "6 O (2 at 1.93, 2 at 1.98 and 2 at 1.99 Å) [RuO₆ octahedron, angles 80 to 94°]", "O1, O2 and O3": "1 Ni at 1.94 to 2.13 Å, 1 Ru at 1.93 to 1.99 Å, 1 Li at 2.10 to 2.17 Å and 3 Na at 2.27 to 2.46 Å"}, "shortest_distances_of_other_pairs_Å": {"Na–Na": 2.82, "Li–Ru": 2.91, "Li–Ni": 2.97, "Ni–Ru": 2.98, "Na–Li": 3.12, "Na–Ni": 3.13, "Na–Ru": 3.14}, "lowest_mixture_of_other_formulas": [{"formula": "Na3RuO4", "space_group": "C2/m", "share_of_atoms": 0.5, "formation_energy_eV_per_atom": -1.672, "structure_is_from": "the Materials Project"}, {"formula": "Li2NiO3", "space_group": "C2/m", "share_of_atoms": 0.25, "formation_energy_eV_per_atom": -1.604, "structure_is_from": "the Materials Project"}, {"formula": "Na3Ni2RuO6", "space_group": "C2/m", "share_of_atoms": 0.25, "formation_energy_eV_per_atom": -1.546, "structure_is_from": "Alexandria"}], "energy_above_that_mixture_meV_per_atom": 12}, "notes_on_the_results": {"notes": ["Through its 6 O, each Na shares edges with 6 Na, 2 Li, 2 Ni and 2 Ru, and corners with 2 Li, 2 Ni and 2 Ru. Through its 6 O, Li shares edges with 6 Na, 3 Ni and 3 Ru, and corners with 6 Na. Through its 6 O, Ni shares edges with 6 Na, 3 Li and 3 Ru, and corners with 6 Na. Through its 6 O, Ru shares edges with 6 Na, 3 Li and 3 Ni, and corners with 6 Na.", "The formation energy is relative to bcc Na, bcc Li, Ni's fitted energy, hcp Ru and O₂'s fitted energy.", "Occupations of the d shells' natural orbitals, out of 1 for each spin, with U = 2.4 eV on Ni: Ni, majority 1.00 × 3, 0.99, 0.68 and minority 1.00 × 2, 0.99, 0.30, 0.22.", "The electrons with a U may settle in several states, and this is the lowest that a search found in this cell.", "The crystal has moments on Ru, which has no U, and in our tests on such compounds the gap in r²SCAN+U was typically a third of HSE06's."]}, "run_times": {"relaxation_and_ground_state": ["The learned potential PET-OMat, first guess at the structure, which DFT may not use (12 atoms): 6 s on 4 vCPUs (Intel Xeon).", "r²SCAN+U single point, 12 runs: from 19 s (12 atoms, 84 k-points, spin-polarised) to 44 s (12 atoms, 192 k-points, spin-polarised, light settings) on 4 vCPUs (Intel Xeon), summing to 6.4 min.", "r²SCAN+U single point, 15 runs (spin-polarised): from 14 s (24 atoms, 80 k-points, light settings) to 70 s (24 atoms, 180 k-points) on 16 vCPUs (Intel Xeon), summing to 6.7 min.", "r²SCAN+U search for the lowest filling of the orbitals, 3 runs (spin-polarised, light settings): from 21 s (24 atoms, 12 k-points) to 2.8 min (12 atoms, 3×3×3 k-mesh) on 4 vCPUs (Intel Xeon), summing to 3.7 min.", "r²SCAN+U relaxation, 5 runs (spin-polarised): from 27 s (12 atoms, 180 k-points, 9 steps) to 2.8 min (24 atoms, 90 k-points, 11 steps) on 16 vCPUs (Intel Xeon), summing to 7.4 min.", "r²SCAN+U single point with band energies, 2 runs (24 atoms, 180 k-points, spin-polarised): 38 s (bands at 41 k-points) and 97 s (bands at 174 k-points) on 16 vCPUs (Intel Xeon).", "Together these used 5.0 vCPU-hours."]}}